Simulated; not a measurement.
{"formula": "Ta5Nb5Rh2", "space_group": "C2/m", "property": "plasma frequency and Fermi velocity", "method": {"name": "r²SCAN", "program": "The DFT code and BoltzTraP2 26.3.1", "known_error": "In our tests on 28 metals, its plasma frequencies missed the measured ones by 13% in the median and were mostly too high, most of all in the magnets Fe and FeSn, at 1.7 and 2.6 times the measured."}, "notes": ["BoltzTraP2 interpolated the bands from 5762 irreducible k-points. The sums over the Fermi surface are at 300 K, without spin–orbit coupling. The plasma frequency is Drude's, unscreened. All electrons are taken to have one mean free path λ, which isn't calculated. Correlations that make electrons heavier are left out."], "structure": {"cell": {"a": 13.804, "b": 4.6, "c": 7.984, "beta": 125.34}, "sites": [["Ta", "2a", 0, 0, 0], ["Ta", "4i", 0.0858, 0, 0.4205], ["Ta", "4i", 0.1661, 0, 0.8376], ["Nb", "2d", 0, 0.5, 0.5], ["Nb", "4i", 0.2497, 0, 0.2574], ["Nb", "4i", 0.4177, 0, 0.0873], ["Rh", "4i", 0.3337, 0, 0.6689]], "relaxed_in": "r²SCAN", "starting_structure": "a calculated one from the Alexandria database"}, "values": {"plasma_frequency_eV": 3.72, "rms_fermi_velocity_1e5_m_per_s": 3.87, "resistivity_times_mean_free_path_1e-16_ohm_m2": 15.1, "lowest_plasma_frequency_eV": 3.5, "highest_plasma_frequency_eV": 3.98, "resistivity_times_mean_free_path_along_best_axis_1e-16_ohm_m2": 13.0, "resistivity_times_mean_free_path_along_worst_axis_1e-16_ohm_m2": 16.7}, "ground_state": {"method": "r²SCAN", "program": "dft", "energy_above_hull_meV_per_atom": 50, "magnetic_order": "none"}, "notes_on_the_results": {"notes": ["The plasma frequency is 3.98 eV at 2° from the normal to the ab plane, 3.66 at 2° from a and 3.50 along b, with a root mean square of 3.72. On their own k-mesh, these sums have 0.61 states per eV and atom at the Fermi level.", "The resistivity times λ is 13.0 × 10⁻¹⁶ Ω m² at 5° from the normal to the ab plane, 16.0 at 5° from a and 16.7 along b, with a harmonic mean of 15.1."]}, "run_times": {"this_property": ["r²SCAN single point with band energies, 15 runs (12 atoms, 240 k-points): from 13 s (bands at 94 k-points) to 49 s (bands at 1,023 k-points) on 16 vCPUs, summing to 7.0 min.", "BoltzTraP2, band interpolation and Boltzmann transport, 4 runs (12 atoms, 9 bands): from 4 s (94 irreducible k-points) to 20 s (2,046 irreducible k-points) on 4 vCPUs (Intel Xeon), summing to 33 s.", "BoltzTraP2, band interpolation and Boltzmann transport (12 atoms, 9 bands, 5,762 irreducible k-points): 1.8 min on 32 vCPUs (AMD EPYC).", "Together these used 2.9 vCPU-hours."]}}